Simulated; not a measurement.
{"material": "amorphous Sn₄₄In₂₉Ga₂₇ oxide", "family": "amorphous oxide semiconductors", "design": {"base": "Sn", "second": "In", "second_percent": 29, "third": "Ga", "third_percent": 27, "fourth": null, "fourth_percent": 0}, "nominal_atomic_percent": {"Ga": 9.93, "In": 10.66, "O": 63.24, "Sn": 16.18}, "method": "The learned potential PET-MAD-S 1.6 cooled 6 melts of about 99 atoms (starting temperature 3500 to 4000 K) at 78 to 88 K/ps, with its pressure corrected to DFT's, to 45% of their starting temperature, and then to 300 K in a few ps. r²SCAN+rVV10 then relaxed each glass's atoms and volume at 0 K. Springs kept the hot anions from pairing. So fast a quench leaves more disorder than a real glass has, and the composition may really crystallise or unmix. VASP then calculated the cells in r²SCAN+rVV10 at one k-point, without spin. A cell counts as relaxed if no force is over 0.15 eV/Å. A learned potential proposes how the ions follow a strain or a field, and directions in which it slides are pinned. That can leave one cell's modulus a fifth too high. The moduli are Voigt's averages, an upper bound. Neighbours are counted within 1.32 times the cation's usual distance to its three nearest anions, and their means are over the cations. The mean bond length averages each kind of bond's median. The formation energy is from the elements' crystals and molecules, whose runs had their own cutoff and k-meshes, with no correction. The electrons' responses are plain r²SCAN's. ε∞ is from our DFT code, by perturbation theory on a 3×3×3 mesh, with the cells as VASP had relaxed them. The ions' part of κ is VASP's, with Born charges from a finite field at one k-point. The spectrum is VASP's, of independent electrons on a 3×3×3 mesh, with the empty bands raised by HSE06's shift. Tauc's line is fitted where α is 30,000 to 200,000 per cm, and no gap is given where it ends well below the cells' lowest transitions. The index is at 633 nm, from our DFT code's ε∞, with that spectrum's dispersion.", "check_against_measurements": {"summary": "Against measurements on dense films and bulk glasses of oxides and oxynitrides, this method's mean error, and its root-mean-square error in a change, were: density 1% low and 5% (45 cases); Young's modulus 18% low and 21% (29 cases); index 1% high and 3% (34 cases); dielectric constant κ 3% low and 37% (76 cases); Tauc gap 13% low and 23% (31 cases, and 1 with no value). Over amorphous materials of all sorts, they were 1% high and 2% for 50 bond lengths, and 1% high and 13% for 53 coordination numbers. No formation energy or thermal conductivity was compared. Those cases had ε∞ from VASP's finite field at one k-point, so the index and κ with our DFT code's ε∞ haven't been compared with measurements.", "properties": {"density": {"bar": "met", "least_change_taken_as_resolved": "12%"}, "Young's modulus": {"bar": "missed, with an error in a change of 21% (23% among films), against a bar of 11% and 64% for predicting no change", "least_change_taken_as_resolved": "26%"}, "refractive index": {"bar": "missed, with an error in a change of 4.1% among films, against a bar of 3.5% and 19% for predicting no change", "least_change_taken_as_resolved": "7%"}, "dielectric constant κ": {"bar": "missed, with an error in a change of 37% (45% among films), against a bar of 15% and 90% for predicting no change", "least_change_taken_as_resolved": "57%"}, "mean bond length": {"bar": "missed, with an error in a change of 2.7% among films, against a bar of 2% and 22% for predicting no change", "least_change_taken_as_resolved": "4%"}, "mean coordination number": {"bar": "missed, with an error in a change of 13% (15% among films), against a bar of 10% and 69% for predicting no change", "least_change_taken_as_resolved": "17%"}}}, "density_g_per_cm3": {"mean": 6.4, "standard_error": 0.057, "cells": 6}, "youngs_modulus_gpa": {"mean": 124.844, "standard_error": 3.524, "cells": 6}, "refractive_index": {"mean": 2.114, "standard_error": 0.008, "cells": 4}, "static_dielectric_constant": {"mean": 14.956, "standard_error": 0.507, "cells": 4}, "mean_coordination": {"mean": 5.518, "standard_error": 0.033, "cells": 6}, "mean_bond_length_angstrom": {"mean": 2.056, "standard_error": 0.004, "cells": 6}, "formation_energy_ev_per_atom": {"mean": -1.824, "standard_error": 0.005, "cells": 6}, "reuss_lower_bound_on_youngs_modulus_gpa": 113.711, "neighbours": {"Ga": {"O": {"number": 4.78, "median_distance_angstrom": 1.906}}, "In": {"O": {"number": 5.714, "median_distance_angstrom": 2.166}}, "O": {"Ga": {"number": 0.752, "median_distance_angstrom": 1.906}, "In": {"number": 0.96, "median_distance_angstrom": 2.166}, "Sn": {"number": 1.496, "median_distance_angstrom": 2.061}}, "Sn": {"O": {"number": 5.844, "median_distance_angstrom": 2.061}}}, "notes_on_the_results": {"remarks": ["HSE06's highest filled and lowest empty levels at Γ, which may be a defect's, lie 2.51, 2.29, 2.53, 2.55 eV apart in the cells. It puts the six levels on each side of the gap 1.13 eV further apart, on average, than r²SCAN does.", "No Tauc gap is given, since the fitted line ends below the cells' lowest transitions.", "The cells' own indices are 2.099, 2.104, 2.133, 2.118, and those cells' mean density is 6.473 g/cm³."]}, "run_times": ["r²SCAN response to a field in our DFT code, 4 runs (98 atoms): 28 to 29 s each on one H100."]}